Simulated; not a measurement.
{"formula": "La2ScP3", "space_group": "P-3m1", "property": "orbital make-up of the electronic states", "method": {"name": "r²SCAN, with Löwdin's projections of the states", "program": "our DFT code", "known_error": "In our tests on 61 crystals, our DFT code and VASP agreed within 0.05 eV on a centre and 1 point on a share nine times in ten, but another choice of orbitals often changes a share by 10 to 60% of itself, and typically moves a centre by 0.1 eV, or by 0.3 for an early metal's d and 0.7 for a metal's p."}, "notes": ["Our DFT code projects the states on free atoms' orbitals, made orthogonal by Löwdin's method, and our own script averages over energy, so counts and shares are approximate.", "A shell's centre is the mean energy of the middle 80% of its filled states, over all its element's atoms, and its marks are the means around their 10% and 90% points. Its count includes its share of the bonds, so a formally empty shell has one too.", "Energies are from the Fermi level, and states are counted down to −12 eV, or −17 for La 5d, Sc 3d and P 3p. A shell may have gaps between its marks, so its centre is a mean and needn't be a level. Weight in a distant band can pull a mark far out, and the centre too.", "Densities of states are of both spins, and are converged to about 5%, except beside narrow peaks and in dips. Those at the Fermi level are averaged over about 0.1 eV, so beside a steep edge they take in its tail.", "The rest of the states lies in shells that aren't named, such as most elements' outer s, or in no orbital, as between the atoms. Most metals' empty p shells aren't projected on, so their neighbours' counts and shares take in part of that weight.", "The d shells of La and Sc are wide enough to take in part of the neighbours' states, so their weight in the filled states and at the Fermi level can be too high.", "The f shell of La is empty in the free atom, so its count is mixed in from other states, and its weight in the filled states and at the Fermi level depends much on the projection."], "values": {"filled_shells": {"La 5d": {"electrons_per_atom": 2.0, "centre_eV": null, "lower_mark_eV": null, "upper_mark_eV": -0.9}, "La 4f": {"electrons_per_atom": 0.2, "centre_eV": -1.34, "lower_mark_eV": -4.7, "upper_mark_eV": -0.5}, "Sc 3d": {"electrons_per_atom": 1.6, "centre_eV": null, "lower_mark_eV": null, "upper_mark_eV": -0.9}, "P 3p": {"electrons_per_atom": 4.0, "centre_eV": -1.83, "lower_mark_eV": -3.2, "upper_mark_eV": -0.8}}, "states_at_the_fermi_level_per_eV_per_atom": 0.062, "mean_states_per_eV_per_atom_in_ranges_from_the_fermi_level": {"−1.5 to 0 eV": 0.76, "−0.3 to 0 eV": 0.07, "0 to 0.3 eV": 0.06, "0 to 1.5 eV": 0.22}, "shares_at_the_fermi_level_percent": {"P 3p": 42, "La 5d": 34, "Sc 3d": 13, "La 4f": 8, "the rest": 3}, "states_at_the_fermi_level_per_eV_per_atom_of_its_element": {"La 5d": 0.064, "La 4f": 0.014, "Sc 3d": 0.049, "P 3p": 0.052}}, "structure": {"cell": {"a": 4.125, "c": 10.064}, "sites": [["La", "2d", "1/3", "2/3", 0.3202], ["Sc", "1a", 0, 0, 0], ["P", "1b", 0, 0, 0.5], ["P", "2d", "1/3", "2/3", 0.8583]], "relaxed_in": "r²SCAN", "starting_structure": "a calculated one from the Open Quantum Materials Database"}, "ground_state": {"method": "r²SCAN", "program": "our DFT code", "energy_above_hull_meV_per_atom": 64, "magnetic_order": "none"}, "notes_on_the_results": {"notes": ["Part of La 5d lies far down, among the s bands, which pull its lower mark down to −9.1 eV, and can pull its centre too, which comes out at −2.60 eV, so neither is given as a value.", "Part of Sc 3d lies far down, among the s bands, which pull its lower mark down to −6.6 eV, and can pull its centre too, which comes out at −1.92 eV, so neither is given as a value.", "Within 1.5 eV of the Fermi level the density of states, per eV and atom and averaged over about 0.1 eV, is highest (1.40) at −1.35 eV. It stays above half of that from −2.18 to −0.68 eV, which reaches beyond those 1.5 eV. Within 1.5 eV of the Fermi level it is lowest (0.048) at +0.05 eV."]}, "run_times": {"this_property": ["Our DFT code, r²SCAN single point with density of states (6 atoms, 400 k-points, 2,268-point k-mesh for the density of states): 10 s on 16 vCPUs (AMD EPYC)."]}}